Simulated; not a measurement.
{"formula": "C4H8Cl3MoO2", "space_group": "P-1", "property": "refractive index and optical absorption", "method": {"name": "r²SCAN+rVV10 by independent particles, moved to HSE06's gap, without excitons, local fields, phonons or spin–orbit coupling", "program": "dft", "known_error": "We have no test on magnets, and in our tests on 54 other crystals with direct gaps over 1.2 eV, it missed the refractive index measured below the gap by 3% on average."}, "notes": ["In a magnet one shift for all transitions is crude, and those within an ion's own shell, which colour many such crystals, are missing.", "The onsets share the error of HSE06's gap. In our one test on a magnet of a 4d or 5d metal HSE06's gap was about 2 eV wider than the measured one, and in 44 magnetic insulators of 3d metals it missed by 0.7 eV on average.", "The remaining notes are on the crystal's structure and ground state.", "Without a U, the gap in r²SCAN+rVV10 of a compound with moments on an open d shell can be several times too narrow.", "r²SCAN+rVV10 can choose the wrong magnetic order, or give one to a crystal that really has none."], "caution": "Some of these results are doubtful; see the notes after them.", "structure": {"cell": {"a": 6.801, "b": 7.782, "c": 8.532, "alpha": 69.64, "beta": 86.51, "gamma": 86.74}, "sites": [["Mo", "2i", 0.0452, 0.4181, 0.252], ["H", "2i", 0.0234, 0.2014, 0.7063], ["H", "2i", 0.1096, 0.1217, 0.9152], ["H", "2i", 0.3495, 0.1613, 0.5898], ["H", "2i", 0.3547, 0.9747, 0.7807], ["H", "2i", 0.3641, 0.7774, 0.2801], ["H", "2i", 0.4291, 0.4996, 0.6148], ["H", "2i", 0.4394, 0.4835, 0.828], ["H", "2i", 0.4897, 0.8425, 0.0808], ["C", "2i", 0.1478, 0.1943, 0.7834], ["C", "2i", 0.3398, 0.1234, 0.7259], ["C", "2i", 0.4023, 0.4126, 0.7447], ["C", "2i", 0.4926, 0.2213, 0.7847], ["O", "2i", 0.1684, 0.4718, 0.3894], ["O", "2i", 0.1879, 0.3847, 0.7679], ["Cl", "2i", 0.1664, 0.8003, 0.5801], ["Cl", "2i", 0.1761, 0.6379, 0.9959], ["Cl", "2i", 0.2595, 0.1951, 0.206]], "relaxed_in": "r²SCAN+rVV10", "starting_structure": "a measured one from the Crystallography Open Database"}, "values": {"refractive_index_at_long_wavelengths": 1.81, "electronic_permittivity": 3.27, "refractive_index_at_589_nm": 1.86, "refractive_index_at_589_nm_by_polarisation": {"at 38° from a": 1.81, "at 39° from c": 1.85, "at 50° from b": 1.91}, "birefringence_at_long_wavelengths": 0.08, "birefringence_at_589_nm": 0.1, "abbe_number": 19, "onset_of_direct_absorption_at_1_per_μm_eV": 2.88, "onset_above_band_gap_eV": 0.01, "onset_of_direct_absorption_at_10_per_μm_eV": 4.4, "direct_absorption_at_589_nm_per_μm": 0, "efficiency_of_an_ideal_solar_cell_0.5_μm_thick_by_direct_absorption_percent": 3.1}, "ground_state": {"method": "r²SCAN+rVV10", "program": "dft", "energy_above_hull_meV_per_atom": 103, "magnetic_order": "antiferromagnetic"}, "notes_on_the_results": {"notes": ["Every transition is moved up by 1.20 eV, which makes the least direct gap 2.88 eV, as in HSE06. That is also its band gap, to within 0.02 eV.", "The transition across r²SCAN+rVV10's least direct gap is weak: its Kane energy 2|p|²/m is 0.03 eV, as a mean over polarisations. Several states lie at each end, and the Kane energy is summed over those at one end. No transition at that point up to 3.0 eV higher has a mean Kane energy of 1 eV.", "Some polarisation reaches 1 per μm at 2.88 eV, but from 3.64 to 4.35 eV none does, and only at 4.67 eV do they all. The first polarisation lies at 44° from b and the last at 32° from c, 89° apart. In between, the strongest absorption falls back to 0.00 per μm, at 3.79 eV.", "Up to 10 eV, the mean ε₂, smoothed by 0.1 eV, has peaks of 2.2 at 5.2 eV, 1.4 at 6.7 eV and 3.8 at 7.9 eV.", "Sunlight (AM1.5G) offers 2.6 mA/cm² above the band gap of 2.87 eV, of which a film 500 nm thick on a mirror, with no reflection at its front, absorbs 1.3. With only the radiative loss of a perfect absorber with that gap, a film's efficiency would be 3.1%.", "A weaker band lies below the main absorption, and the onset at 1 per μm may be either's."]}, "run_times": {"this_property": ["HSE06 single point with band energies (72 atoms, 12 k-points, bands at 6 k-points, spin-polarised): 80 s on 32 vCPUs (AMD EPYC).", "r²SCAN+rVV10 single point with independent-particle optics (72 atoms, 48 k-points, 24-point k-mesh for the optics, 353 bands, k·p interpolation between the k-points, spin-polarised): 2.8 min on 16 vCPUs (AMD EPYC).", "r²SCAN+rVV10 single point with independent-particle optics (72 atoms, 48 k-points, 1 k-point for the optics, 117 empty bands, spin-polarised): 1.8 min on 16 vCPUs (AMD EPYC).", "Together these used 1.9 vCPU-hours."]}}